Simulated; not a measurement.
{"formula": "V2O5", "space_group": "P2_1/m", "property": "point defect", "of": {"defect": "Nb on V's site", "site": ["V", "2e", 0.1953, 0.25, 0.4002]}, "method": {"name": "HSE06 supercell at one k-point, with the atoms held where r²SCAN+rVV10 left them after a search in PBEsol, and corrected for its size", "program": "VASP 6.6.1, with our DFT code for the band gap and the permittivities, and pydefect 0.10.1 for the correction", "known_error": "This sort of defect wasn't checked systematically, but donors' levels deeper than 0.1 eV were 0.3 eV from measured ones on average, and anion vacancies' 0.5 eV."}, "notes": ["Charges from +2 to −2 were calculated, in a supercell of 84 atoms whose images lie 10.0 Å apart. There, at one mean-value k-point, away from Γ, VASP relaxed 17 defect structures with PBEsol, and then, with r²SCAN+rVV10, the best at each charge that the defect held. A relaxation stops, often at its first step in the second functional, once it is predicted to gain under 4 meV more in the first or 8 meV in the second, and that gain is counted. One that runs out of steps may have up to 50 meV left. The size correction (after Kumagai and Oba) uses a static permittivity of 6 to 48 by axis. Of two sites it is on the one that is lowest at a charge of 0, by 0.14 eV in PBEsol. Its other charges were started only there, and on another site its levels may differ.", "Where Nb has a partly filled d or f shell, its levels are less sure, since its structures and spins are r²SCAN's, and a hybrid too can misplace such a shell.", "An electron that might trap itself beside it wasn't sought. Only the nearest neighbours are listed, so longer bonds may be left out.", "In such a compound of V, HSE06's gap may be too wide as well as too narrow, and the levels' depths err with it.", "The remaining notes are on the crystal's structure and ground state.", "The measured crystal that matches it was made under high pressure, and may be only metastable at normal pressure.", "A real form can lie above another if it is made at high pressure or temperature. DFT can also misrank two forms, as r²SCAN puts rutile above anatase, and hcp Co above bcc.", "The gap in r²SCAN+rVV10 is typically 20 to 30% too narrow, by our tests."], "caution": "Some of these results are doubtful; see the notes after them.", "structure": {"cell": {"a": 6.261, "b": 3.537, "c": 7.043, "beta": 90.46}, "sites": [["V", "2e", 0.1953, 0.25, 0.4002], ["V", "2e", 0.742, 0.25, 0.2181], ["O", "2e", 0.0369, 0.25, 0.1983], ["O", "2e", 0.261, 0.25, 0.6958], ["O", "2e", 0.4397, 0.25, 0.3242], ["O", "2e", 0.6765, 0.25, 0.0038], ["O", "2e", 0.8542, 0.25, 0.5325]], "relaxed_in": "r²SCAN+rVV10", "starting_structure": "a measured one from the Crystallography Open Database"}, "values": {"host_band_gap_eV": 2.89, "stable_charges": null, "transition_levels": [{"charges": "+1/0", "above_valence_band_eV": null, "below_conduction_band_eV": null}]}, "ground_state": {"method": "r²SCAN+rVV10", "program": "our DFT code", "energy_above_hull_meV_per_atom": 16, "magnetic_order": "none"}, "notes_on_the_results": {"notes": ["VASP then ran HSE06 on three of the defect's structures and on the perfect cell, with the atoms held. Those are the states that were stable in r²SCAN or might become so, and the hybrid hasn't tested any other charge. The valence-band top is the perfect cell's highest level, moved by r²SCAN's step from its k-point to the true top, and the gap of 2.9 eV is HSE06's by our DFT code.", "The study in r²SCAN has these doubts. A hole traps itself beside it by 0.45 eV, and in the perfect crystal by 0.32 eV, so the defect hardly binds it, and the energy and levels at a charge of +1 aren't counted. The hybrid ran only on its structures, so a level beside a charge of +1 isn't settled here either.", "As the Fermi level rises through the gap, the defect's charge seems to go from +1 to 0. (+1/0) isn't settled, and came out 0.68 eV above the valence-band top and 2.21 eV below the conduction-band bottom. No negative state was found to be stable in the gap.", "Counting from the valence-band top, the study from r²SCAN+rVV10's energies, in the same gap, has (+1/0) at 0.45 eV. That study's energy at a charge of +1 isn't plain r²SCAN's, whose self-interaction tends to spread a carrier. The trapped hole's energy is taken from its orbital, as calculated in the same structure without that carrier. Not all of that study's levels are settled.", "At a charge of 0, it has 4 O at 1.79 to 1.96 Å, where V had 4 O at 1.62 to 1.86 Å. At a charge of +1, with one unpaired electron and 51% of the atoms' spin on one O, it has 5 O at 1.82 to 2.21 Å, where V had 5 O at 1.62 to 2.12 Å.", "At a charge of +1, HSE06 leaves a force of 0.9 eV/Å, net of any in the perfect cell, on an atom, so that state might gain up to some tenths of an eV by relaxing. With self-interaction taken out, the study in r²SCAN traps a hole 0.45 eV from the valence-band top, at a charge of +1. Methods can differ by half an eV or more on such a carrier, even on one structure.", "The remaining notes are on the crystal's structure and ground state.", "The crystal lies 16 meV per atom above another structure of this formula, one from our own calculations in space group P4/n."]}, "run_times": {"this_property": ["Our DFT code, r²SCAN single point, 2 runs (14 atoms): 8 s (60 k-points) and 17 s (252 k-points) on 4 vCPUs.", "Our DFT code, r²SCAN single point with band energies (14 atoms, 60 k-points, bands at 137 k-points): 7 s on 16 vCPUs (AMD EPYC).", "Our DFT code, r²SCAN single point with band energies, 4 runs (14 atoms): from 6 s (60 k-points, bands at 10 k-points) to 11 s (108 k-points, bands at 4 k-points) on 4 vCPUs, summing to 37 s.", "Our DFT code, HSE06 single point with band energies (14 atoms, 72 k-points, bands at 6 k-points): 93 s on 16 vCPUs (AMD EPYC).", "Our DFT code, r²SCAN DFPT Γ-point phonons, permittivity and Born charges with their ground state (14 atoms, 96 k-points, further k-points of its own for the field's response): 23 s on 16 vCPUs (AMD EPYC).", "pydefect, finite-size charge corrections, 25 runs: 2 to 8 s each on 4 vCPUs, summing to 78 s.", "Its runs, timed or not, include those on the perfect crystal, and the semilocal search for the defect's structures."]}}